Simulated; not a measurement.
{"formula": "TiMoBi", "space_group": "Cmcm", "property": "magnetic ground state among collinear orders", "method": {"name": "r²SCAN+rVV10", "program": "dft", "known_error": "On metals with no moment on V to Ni or in an f shell in our tests, it told rightly whether a magnet has a net moment or is an antiferromagnet in 4 of 7, gave moments to 7 of 18 that have no magnetic order, and made weak magnets' moments several times too large. Its competing phases and elements may have used any of our builds. Put on one zero, their energies agreed within 0.13 meV per atom in nine of ten, but about one magnetic run in fifty ended in another state."}, "notes": ["The moments are spins alone, and a site's is that within a sphere whose radius is about 0.4 of its atom's shortest bond.", "The values with spin–orbit coupling rest on a further run, with no atom moved and the spins started along c. All the others leave it out.", "The polarisation is averaged over about 0.1 eV."], "caution": "Some of these results are doubtful; see the notes after them.", "structure": {"cell": {"a": 3.301, "b": 23.21, "c": 3.31}, "sites": [["Ti", "4c", 0, 0.1571, 0.25], ["Mo", "4c", 0, 0.2825, 0.25], ["Bi", "4c", 0, 0.4236, 0.25]], "relaxed_in": "r²SCAN+rVV10", "starting_structure": "a calculated one from the Alexandria database"}, "values": {"magnetic_order": "ferromagnetic", "kind_of_order_is_decided_in_this_method": true, "net_moment_μB_per_formula_unit": 0.21, "magnetisation_T": 0.038, "site_moments_μB": {"Ti": 0.16}, "spin_polarisation_at_fermi_level_percent": 0, "with_spin_orbit": {"sizes_of_spin_moments_μB": {"Ti": 0.18}, "net_spin_moment_μB_per_formula_unit": 0.23}, "without_it_on_the_same_k_points": {"sizes_of_spin_moments_μB": {"Ti": 0.18}, "net_spin_moment_μB_per_formula_unit": 0.25}, "list_of_orders": [{"order": "parallel spins", "energy_meV_per_magnetic_atom": -3.2}, {"order": "no moments", "energy_meV_per_magnetic_atom": 0}]}, "ground_state": {"method": "r²SCAN+rVV10", "program": "dft", "energy_above_hull_meV_per_atom": 80}, "notes_on_the_results": {"notes": ["By their coarse meshes of k-points, the list's energies can be several meV off.", "The crystal's relaxation began in space group I4/mmm with 6 atoms in the primitive cell, and didn't keep that symmetry.", "DFT often gives a metal weak moments that the real one lacks, so this one's may not be real.", "This is the lowest state found from 11 collinear starts. The list's distances and energies, per Ti, are from rougher runs with fewer k-points, on the structure relaxed from parallel spins. With the two compared states relaxed and with the full k-points, the best other state lies 25 meV per Ti higher.", "Its states at the Fermi level have no value with spin–orbit coupling, since the ground state and the further runs with it and without it don't all have the same net moment, which may or may not be the coupling's doing."]}}